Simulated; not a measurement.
{"material": "amorphous Ba₀.₉Al₀.₁O₁.₀₅ on 3C-SiC", "family": "amorphous insulators on silicon, germanium and other cubic channels", "design": {"channel": "3C-SiC", "host": "Ba", "guest": "Al", "share": 0.1, "nitrogen": 0}, "what": "one periodic stack of amorphous Ba₀.₉Al₀.₁O₁.₀₅ and 3C-SiC(001), with two interfaces", "formula": "Al4Ba32C60O58Si70", "method": "A stack is periodic, with two abrupt interfaces on 3C-SiC(001), and has no native oxide, interlayer, hydrogen or fixed charge. Both of the channel's faces end in Si. The insulator has just enough extra anions to take the electrons of the faces' cut bonds. The insulator was melted and quenched between the faces by the learned potential PET-MAD, with every mass set to 25 u, under restraints that keep the channel whole, its back bonds free of anions, the anions apart and the film unpolarised. Then r²SCAN relaxed it for up to about eight steps at one k-point, with the channel's inner planes held, and lined up the two sides by the potentials at their atoms. The insulator's edges are medians over 6 cells of the glass alone, which PET-MAD quenched and r²SCAN relaxed. They are from PBE0 with 1/ε∞ of exact exchange, in one snapshot of PET-MAD's zero-point and 300 K vibrations. The channel's edges are HSE06's at r²SCAN's lattice, with the valence edge raised as spin–orbit coupling raises r²SCAN's. The code is our DFT code, but for the channel's lattice and spin–orbit shift and the glass's ε∞, which are VASP's.", "check_against_measurements": {"summary": "This method failed its check, against internal photoemission from one group on 12 channels and photoemission from seven groups on silicon. Between channels, a change in the insulator's conduction edge over the channel's valence edge was 0.68 eV off (root mean square), where 0.5 was allowed and predicting no change gives 0.70. A change of insulator was 0.69 eV off for electrons, against 0.64, and 0.87 for holes, against 0.92. Without silica, both were about twice as far off as predicting no change. Against internal photoemission, the conduction edges of insulators other than silica lay 0.5 eV too low on silicon, on average, and 0.5 eV too high on germanium. Barriers for holes were 0.7 eV too high on average, and Al₂O₃'s and HfO₂'s on silicon 0.9 to 2.3 eV too high. Nine of the alloy channels weren't compared, SiGe among them. The channel's gap, which the barrier for electrons subtracts, is unchecked, as are the density, the permittivity and the bonds.", "properties": {}}, "caveats": ["The potential feels no long-range field, and it sets where the ions near the interface end up, and so the interface's dipole. Melting eight pairs again in r²SCAN moved their mean barriers by up to 0.7 eV, and the standard errors leave that out.", "A stack has a gap if r²SCAN gives it over 0.3 eV at its one k-point. The others are averaged in, and the mean is unsound if they are the majority.", "By our own rule, a cell is partly crystallised if its cations' strongest Bragg peak is over half a perfect crystal's. Glassy ones have 0.15 to 0.4 of it, and some lie between.", "The hybrid's gaps of these glasses can miss those of real films by about 2 eV either way. Silica's is 9.9 eV against a measured 8.9 (Afanas'ev and Stesmans, 2000)."], "this_stack": {"electron_barrier_ev": 1.959, "hole_barrier_ev": -0.069, "r2scan_gap_at_one_k_point_ev": 1.545}, "mean_of_all_stacks": {"electron_barrier_ev": 1.633, "hole_barrier_ev": 0.257, "percent_with_a_gap": 100.0}, "partly_crystallised": false, "strongest_bragg_peak_of_the_cations": 0.313, "mean_atom_of_the_channel_faces": {"bonds_to_insulator_anions": 2.0, "bonds_to_insulator_cations": 0.0, "bonds_along_the_face": 0.0, "share_with_under_four_bonds": 0.0}, "largest_force_left_ev_angstrom": 0.083, "quench_ps": 13.8, "structure_from_learned_potential": {"lattice_angstrom": [[8.708, 4.354, 0.0], [-4.354, 8.708, 0.0], [0.0, 0.0, 37.742]], "sites_fractional": [["Si", 0.9928, 0.9998, 0.3442], ["Si", 0.2783, 0.0934, 0.3426], ["Si", 0.2, 0.4009, 0.3391], ["Si", 0.4736, 0.4998, 0.3515], ["Si", 0.408, 0.8033, 0.3436], ["Si", 0.698, 0.9004, 0.3451], ["Si", 0.56, 0.194, 0.3517], ["Si", 0.9216, 0.3039, 0.3514], ["Si", 0.8351, 0.6151, 0.3495], ["Si", 0.1222, 0.7071, 0.3416], ["C", 0.2442, 0.2458, 0.3143], ["C", 0.3462, 0.948, 0.316], ["C", 0.4525, 0.648, 0.3182], ["C", 0.542, 0.3516, 0.3216], ["C", 0.6429, 0.0549, 0.3199], ["C", 0.7566, 0.7501, 0.3185], ["C", 0.8539, 0.4519, 0.3218], ["C", 0.9455, 0.1539, 0.3186], ["C", 0.0527, 0.8539, 0.3161], ["C", 0.1554, 0.5548, 0.3139], ["Si", 0.0938, 0.1987, 0.2872], ["Si", 0.2, 0.9004, 0.2867], ["Si", 0.3061, 0.6016, 0.2868], ["Si", 0.4004, 0.2998, 0.2883], ["Si", 0.4993, 0.0012, 0.2882], ["Si", 0.604, 0.6971, 0.2891], ["Si", 0.6984, 0.4005, 0.2917], ["Si", 0.7947, 0.1039, 0.2896], ["Si", 0.9009, 0.8006, 0.2877], ["Si", 0.9985, 0.5006, 0.2881], ["C", 0.15, 0.05, 0.2596], ["C", 0.45, 0.15, 0.2596], ["C", 0.35, 0.45, 0.2596], ["C", 0.65, 0.55, 0.2596], ["C", 0.55, 0.85, 0.2596], ["C", 0.85, 0.95, 0.2596], ["C", 0.75, 0.25, 0.2596], ["C", 0.05, 0.35, 0.2596], ["C", 0.95, 0.65, 0.2596], ["C", 0.25, 0.75, 0.2596], ["Si", 0.0, 0.0, 0.2307], ["Si", 0.3, 0.1, 0.2307], ["Si", 0.2, 0.4, 0.2307], ["Si", 0.5, 0.5, 0.2307], ["Si", 0.4, 0.8, 0.2307], ["Si", 0.7, 0.9, 0.2307], ["Si", 0.6, 0.2, 0.2307], ["Si", 0.9, 0.3, 0.2307], ["Si", 0.8, 0.6, 0.2307], ["Si", 0.1, 0.7, 0.2307], ["C", 0.25, 0.25, 0.2019], ["C", 0.35, 0.95, 0.2019], ["C", 0.45, 0.65, 0.2019], ["C", 0.55, 0.35, 0.2019], ["C", 0.65, 0.05, 0.2019], ["C", 0.75, 0.75, 0.2019], ["C", 0.85, 0.45, 0.2019], ["C", 0.95, 0.15, 0.2019], ["C", 0.05, 0.85, 0.2019], ["C", 0.15, 0.55, 0.2019], ["Si", 0.1, 0.2, 0.173], ["Si", 0.2, 0.9, 0.173], ["Si", 0.3, 0.6, 0.173], ["Si", 0.4, 0.3, 0.173], ["Si", 0.5, 1.0, 0.173], ["Si", 0.6, 0.7, 0.173], ["Si", 0.7, 0.4, 0.173], ["Si", 0.8, 0.1, 0.173], ["Si", 0.9, 0.8, 0.173], ["Si", 1.0, 0.5, 0.173], ["C", 0.15, 0.05, 0.1442], ["C", 0.45, 0.15, 0.1442], ["C", 0.35, 0.45, 0.1442], ["C", 0.65, 0.55, 0.1442], ["C", 0.55, 0.85, 0.1442], ["C", 0.85, 0.95, 0.1442], ["C", 0.75, 0.25, 0.1442], ["C", 0.05, 0.35, 0.1442], ["C", 0.95, 0.65, 0.1442], ["C", 0.25, 0.75, 0.1442], ["Si", 0.0, 0.0, 0.1154], ["Si", 0.3, 0.1, 0.1154], ["Si", 0.2, 0.4, 0.1154], ["Si", 0.5, 0.5, 0.1154], ["Si", 0.4, 0.8, 0.1154], ["Si", 0.7, 0.9, 0.1154], ["Si", 0.6, 0.2, 0.1154], ["Si", 0.9, 0.3, 0.1154], ["Si", 0.8, 0.6, 0.1154], ["Si", 0.1, 0.7, 0.1154], ["C", 0.25, 0.25, 0.0865], ["C", 0.35, 0.95, 0.0865], ["C", 0.45, 0.65, 0.0865], ["C", 0.55, 0.35, 0.0865], ["C", 0.65, 0.05, 0.0865], ["C", 0.75, 0.75, 0.0865], ["C", 0.85, 0.45, 0.0865], ["C", 0.95, 0.15, 0.0865], ["C", 0.05, 0.85, 0.0865], ["C", 0.15, 0.55, 0.0865], ["Si", 0.1024, 0.1986, 0.0593], ["Si", 0.1995, 0.8955, 0.0585], ["Si", 0.296, 0.5981, 0.0566], ["Si", 0.3987, 0.3002, 0.0587], ["Si", 0.5009, 0.9995, 0.0588], ["Si", 0.6039, 0.7024, 0.0567], ["Si", 0.7009, 0.4041, 0.0584], ["Si", 0.7968, 0.0999, 0.059], ["Si", 0.8966, 0.7983, 0.0558], ["Si", 0.0042, 0.5011, 0.0561], ["C", 0.1502, 0.0472, 0.0314], ["C", 0.4498, 0.1498, 0.0309], ["C", 0.348, 0.4451, 0.0279], ["C", 0.6569, 0.5526, 0.0265], ["C", 0.55, 0.8545, 0.0284], ["C", 0.8391, 0.9541, 0.0284], ["C", 0.7483, 0.2516, 0.0314], ["C", 0.058, 0.3434, 0.0289], ["C", 0.9534, 0.6491, 0.024], ["C", 0.2454, 0.749, 0.0267], ["Si", 0.9937, 0.0124, 0.005], ["Si", 0.3053, 0.0814, 0.0043], ["Si", 0.2105, 0.3658, 0.9974], ["Si", 0.5001, 0.5024, 0.0022], ["Si", 0.4021, 0.7973, 0.0018], ["Si", 0.682, 0.9298, 0.9962], ["Si", 0.5944, 0.2171, 0.0036], ["Si", 0.9036, 0.2858, 0.005], ["Si", 0.8136, 0.5736, 0.994], ["Si", 0.094, 0.7283, 0.9934], ["O", 0.277, 0.0911, 0.8413], ["O", 0.7198, 0.5671, 0.5784], ["O", 0.994, 0.6626, 0.3662], ["O", 0.6152, 0.0929, 0.6384], ["O", 0.742, 0.2483, 0.6943], ["Ba", 0.2922, 0.7408, 0.5573], ["O", 0.2611, 0.2113, 0.9799], ["Ba", 0.1255, 0.2652, 0.4336], ["O", 0.1839, 0.4395, 0.9611], ["O", 0.618, 0.247, 0.4849], ["Ba", 0.6433, 0.3818, 0.6354], ["O", 0.9101, 0.5516, 0.4712], ["O", 0.8754, 0.2649, 0.3906], ["Ba", 0.7364, 0.7469, 0.5249], ["O", 0.6988, 0.8674, 0.4656], ["O", 0.8834, 0.0053, 0.6765], ["O", 0.0374, 0.8855, 0.9802], ["O", 0.5246, 0.3422, 0.5711], ["Ba", 0.7422, 0.1094, 0.5755], ["O", 0.9479, 0.659, 0.8748], ["Ba", 0.2025, 0.4591, 0.7351], ["O", 0.074, 0.3621, 0.3644], ["Ba", 0.8323, 0.3655, 0.515], ["O", 0.2622, 0.7546, 0.3662], ["O", 0.4563, 0.607, 0.6019], ["O", 0.1367, 0.0477, 0.3663], ["Al", 0.7161, 0.0783, 0.6775], ["O", 0.1615, 0.7234, 0.6158], ["O", 0.9496, 0.1495, 0.9813], ["Al", 0.5664, 0.8145, 0.7201], ["O", 0.4086, 0.402, 0.6896], ["O", 0.322, 0.4416, 0.3656], ["Ba", 0.9012, 0.7632, 0.4314], ["O", 0.4485, 0.648, 0.9802], ["O", 0.7677, 0.6157, 0.3874], ["Ba", 0.8879, 0.8321, 0.9196], ["Ba", 0.4884, 0.0089, 0.4952], ["Ba", 0.9776, 0.5602, 0.5935], ["O", 0.2237, 0.1303, 0.6487], ["O", 0.0808, 0.557, 0.5327], ["Ba", 0.892, 0.1099, 0.7466], ["O", 0.1423, 0.2036, 0.7511], ["O", 0.5454, 0.3578, 0.9804], ["O", 0.6285, 0.9831, 0.7108], ["O", 0.3958, 0.8288, 0.7368], ["O", 0.6865, 0.8485, 0.9606], ["O", 0.1828, 0.6002, 0.7953], ["Ba", 0.4411, 0.6827, 0.7932], ["O", 0.352, 0.9426, 0.9803], ["O", 0.8503, 0.8793, 0.577], ["Ba", 0.753, 0.0959, 0.4377], ["O", 0.0217, 0.5362, 0.6926], ["Ba", 0.8909, 0.7565, 0.7087], ["Ba", 0.6142, 0.4627, 0.7265], ["O", 0.9872, 0.8914, 0.766], ["Ba", 0.0543, 0.951, 0.6181], ["Ba", 0.381, 0.1411, 0.6969], ["O", 0.5188, 0.5495, 0.3901], ["Ba", 0.636, 0.8049, 0.616], ["Ba", 0.9758, 0.4688, 0.9154], ["Ba", 0.3407, 0.6677, 0.4341], ["Ba", 0.2232, 0.9759, 0.7792], ["Al", 0.0829, 0.5845, 0.4868], ["O", 0.4066, 0.137, 0.3668], ["Ba", 0.3846, 0.3526, 0.5075], ["O", 0.128, 0.7543, 0.4724], ["O", 0.6662, 0.7198, 0.7522], ["Ba", 0.085, 0.9966, 0.5056], ["O", 0.6386, 0.0868, 0.9799], ["O", 0.8486, 0.9471, 0.3673], ["O", 0.6217, 0.2276, 0.389], ["O", 0.8165, 0.6285, 0.9544], ["O", 0.5067, 0.5877, 0.5252], ["Ba", 0.2694, 0.3417, 0.8163], ["Ba", 0.9571, 0.6857, 0.8086], ["Ba", 0.3177, 0.1542, 0.9], ["O", 0.5386, 0.9414, 0.5589], ["Ba", 0.0078, 0.2781, 0.6643], ["Ba", 0.3172, 0.5876, 0.9175], ["Ba", 0.3775, 0.1289, 0.5944], ["O", 0.2606, 0.3876, 0.8836], ["O", 0.1215, 0.684, 0.9531], ["O", 0.4574, 0.4455, 0.7781], ["O", 0.9395, 0.1899, 0.478], ["O", 0.2055, 0.9946, 0.5619], ["O", 0.8804, 0.3054, 0.6083], ["Al", 0.5482, 0.5227, 0.5677], ["O", 0.5889, 0.7095, 0.6815], ["O", 0.5498, 0.8533, 0.3661], ["Ba", 0.3289, 0.6365, 0.6604], ["O", 0.8569, 0.4123, 0.9805], ["Ba", 0.6971, 0.4284, 0.427], ["O", 0.2737, 0.1323, 0.4781], ["O", 0.2128, 0.4856, 0.4645]]}, "structure_after_r2scan": {"lattice_angstrom": [[8.708, 4.354, 0.0], [-4.354, 8.708, 0.0], [0.0, 0.0, 37.742]], "sites_fractional": [["Si", 0.9935, 0.9994, 0.3442], ["Si", 0.2794, 0.0938, 0.3424], ["Si", 0.2003, 0.4004, 0.3397], ["Si", 0.4754, 0.4994, 0.3507], ["Si", 0.4079, 0.8024, 0.3432], ["Si", 0.6988, 0.8995, 0.345], ["Si", 0.5623, 0.1917, 0.3511], ["Si", 0.9226, 0.3019, 0.3522], ["Si", 0.8352, 0.6127, 0.3506], ["Si", 0.1218, 0.7066, 0.3418], ["C", 0.2445, 0.2461, 0.3142], ["C", 0.3464, 0.9479, 0.3157], ["C", 0.4523, 0.6478, 0.3175], ["C", 0.5435, 0.3503, 0.3212], ["C", 0.6437, 0.0533, 0.3194], ["C", 0.7565, 0.7481, 0.3188], ["C", 0.8545, 0.4509, 0.322], ["C", 0.9464, 0.1532, 0.3185], ["C", 0.0531, 0.8533, 0.316], ["C", 0.1554, 0.5542, 0.314], ["Si", 0.0941, 0.1989, 0.2875], ["Si", 0.1999, 0.9003, 0.2869], ["Si", 0.3054, 0.6011, 0.287], ["Si", 0.4006, 0.2998, 0.2885], ["Si", 0.4995, 0.001, 0.2884], ["Si", 0.6043, 0.6969, 0.2894], ["Si", 0.6994, 0.4001, 0.292], ["Si", 0.7955, 0.1036, 0.2898], ["Si", 0.9009, 0.7999, 0.2882], ["Si", 0.9985, 0.5002, 0.2887], ["C", 0.15, 0.05, 0.2596], ["C", 0.45, 0.15, 0.2596], ["C", 0.35, 0.45, 0.2596], ["C", 0.65, 0.55, 0.2596], ["C", 0.55, 0.85, 0.2596], ["C", 0.85, 0.95, 0.2596], ["C", 0.75, 0.25, 0.2596], ["C", 0.05, 0.35, 0.2596], ["C", 0.95, 0.65, 0.2596], ["C", 0.25, 0.75, 0.2596], ["Si", 0.0, 0.0, 0.2307], ["Si", 0.3, 0.1, 0.2307], ["Si", 0.2, 0.4, 0.2307], ["Si", 0.5, 0.5, 0.2307], ["Si", 0.4, 0.8, 0.2307], ["Si", 0.7, 0.9, 0.2307], ["Si", 0.6, 0.2, 0.2307], ["Si", 0.9, 0.3, 0.2307], ["Si", 0.8, 0.6, 0.2307], ["Si", 0.1, 0.7, 0.2307], ["C", 0.25, 0.25, 0.2019], ["C", 0.35, 0.95, 0.2019], ["C", 0.45, 0.65, 0.2019], ["C", 0.55, 0.35, 0.2019], ["C", 0.65, 0.05, 0.2019], ["C", 0.75, 0.75, 0.2019], ["C", 0.85, 0.45, 0.2019], ["C", 0.95, 0.15, 0.2019], ["C", 0.05, 0.85, 0.2019], ["C", 0.15, 0.55, 0.2019], ["Si", 0.1, 0.2, 0.173], ["Si", 0.2, 0.9, 0.173], ["Si", 0.3, 0.6, 0.173], ["Si", 0.4, 0.3, 0.173], ["Si", 0.5, 1.0, 0.173], ["Si", 0.6, 0.7, 0.173], ["Si", 0.7, 0.4, 0.173], ["Si", 0.8, 0.1, 0.173], ["Si", 0.9, 0.8, 0.173], ["Si", 1.0, 0.5, 0.173], ["C", 0.15, 0.05, 0.1442], ["C", 0.45, 0.15, 0.1442], ["C", 0.35, 0.45, 0.1442], ["C", 0.65, 0.55, 0.1442], ["C", 0.55, 0.85, 0.1442], ["C", 0.85, 0.95, 0.1442], ["C", 0.75, 0.25, 0.1442], ["C", 0.05, 0.35, 0.1442], ["C", 0.95, 0.65, 0.1442], ["C", 0.25, 0.75, 0.1442], ["Si", 0.0, 0.0, 0.1154], ["Si", 0.3, 0.1, 0.1154], ["Si", 0.2, 0.4, 0.1154], ["Si", 0.5, 0.5, 0.1154], ["Si", 0.4, 0.8, 0.1154], ["Si", 0.7, 0.9, 0.1154], ["Si", 0.6, 0.2, 0.1154], ["Si", 0.9, 0.3, 0.1154], ["Si", 0.8, 0.6, 0.1154], ["Si", 0.1, 0.7, 0.1154], ["C", 0.25, 0.25, 0.0865], ["C", 0.35, 0.95, 0.0865], ["C", 0.45, 0.65, 0.0865], ["C", 0.55, 0.35, 0.0865], ["C", 0.65, 0.05, 0.0865], ["C", 0.75, 0.75, 0.0865], ["C", 0.85, 0.45, 0.0865], ["C", 0.95, 0.15, 0.0865], ["C", 0.05, 0.85, 0.0865], ["C", 0.15, 0.55, 0.0865], ["Si", 0.1025, 0.1984, 0.0592], ["Si", 0.1995, 0.8959, 0.0582], ["Si", 0.2962, 0.5983, 0.0564], ["Si", 0.3983, 0.3005, 0.0583], ["Si", 0.5016, 0.9991, 0.0582], ["Si", 0.604, 0.7024, 0.0562], ["Si", 0.7009, 0.404, 0.058], ["Si", 0.7967, 0.0998, 0.059], ["Si", 0.897, 0.7986, 0.0555], ["Si", 0.0034, 0.5009, 0.0558], ["C", 0.1505, 0.0476, 0.0313], ["C", 0.4498, 0.15, 0.0309], ["C", 0.3466, 0.4457, 0.0275], ["C", 0.656, 0.5524, 0.0263], ["C", 0.5519, 0.8543, 0.0274], ["C", 0.8409, 0.9555, 0.0288], ["C", 0.7475, 0.2505, 0.0315], ["C", 0.0567, 0.3424, 0.0294], ["C", 0.9527, 0.6492, 0.0234], ["C", 0.2466, 0.7495, 0.0269], ["Si", 0.9943, 0.0121, 0.0048], ["Si", 0.305, 0.0834, 0.0041], ["Si", 0.2063, 0.3662, 0.9974], ["Si", 0.4994, 0.5025, 0.0016], ["Si", 0.4019, 0.7972, 0.0011], ["Si", 0.6885, 0.9311, 0.9959], ["Si", 0.5943, 0.2159, 0.0034], ["Si", 0.9033, 0.2849, 0.0053], ["Si", 0.8123, 0.5737, 0.993], ["Si", 0.0968, 0.7272, 0.9935], ["O", 0.316, 0.0447, 0.8464], ["O", 0.7767, 0.5458, 0.58], ["O", 0.9934, 0.6644, 0.3663], ["O", 0.6497, 0.0671, 0.6465], ["O", 0.7978, 0.2056, 0.7021], ["Ba", 0.3514, 0.7152, 0.5632], ["O", 0.2617, 0.2138, 0.9798], ["Ba", 0.1314, 0.2532, 0.4372], ["O", 0.1672, 0.4386, 0.9617], ["O", 0.6227, 0.2394, 0.4827], ["Ba", 0.6918, 0.3598, 0.6431], ["O", 0.9369, 0.5377, 0.4781], ["O", 0.8773, 0.2595, 0.391], ["Ba", 0.7607, 0.7426, 0.5291], ["O", 0.6996, 0.8519, 0.4678], ["O", 0.9191, 0.958, 0.6738], ["O", 0.038, 0.884, 0.9805], ["O", 0.5937, 0.3086, 0.5752], ["Ba", 0.7916, 0.0912, 0.5852], ["O", 0.9792, 0.6291, 0.8767], ["Ba", 0.2526, 0.4224, 0.7409], ["O", 0.0749, 0.361, 0.3648], ["Ba", 0.8223, 0.3445, 0.5156], ["O", 0.263, 0.7539, 0.3655], ["O", 0.5187, 0.57, 0.6088], ["O", 0.1383, 0.0467, 0.3658], ["Al", 0.762, 0.041, 0.6831], ["O", 0.2094, 0.6825, 0.6204], ["O", 0.9503, 0.1496, 0.9812], ["Al", 0.6199, 0.7715, 0.7255], ["O", 0.4635, 0.3683, 0.695], ["O", 0.3251, 0.4411, 0.3649], ["Ba", 0.9065, 0.7413, 0.4363], ["O", 0.4471, 0.6477, 0.9796], ["O", 0.7731, 0.6052, 0.389], ["Ba", 0.9107, 0.814, 0.919], ["Ba", 0.4994, 0.0099, 0.5032], ["Ba", 0.0328, 0.5179, 0.5926], ["O", 0.2736, 0.0915, 0.6534], ["O", 0.1595, 0.5314, 0.533], ["Ba", 0.9328, 0.0739, 0.7556], ["O", 0.1831, 0.1668, 0.7586], ["O", 0.546, 0.3569, 0.9804], ["O", 0.6801, 0.9423, 0.7171], ["O", 0.4459, 0.7747, 0.7399], ["O", 0.7125, 0.8541, 0.9603], ["O", 0.2319, 0.5576, 0.8012], ["Ba", 0.4888, 0.641, 0.7988], ["O", 0.3517, 0.944, 0.9801], ["O", 0.9101, 0.8703, 0.576], ["Ba", 0.7562, 0.0796, 0.4388], ["O", 0.0631, 0.4952, 0.7018], ["Ba", 0.9396, 0.7214, 0.7114], ["Ba", 0.6681, 0.4241, 0.7338], ["O", 0.0352, 0.8539, 0.7702], ["Ba", 0.1069, 0.9158, 0.6208], ["Ba", 0.4365, 0.1046, 0.7008], ["O", 0.524, 0.5502, 0.3886], ["Ba", 0.7006, 0.7722, 0.6214], ["Ba", 0.9675, 0.4388, 0.9166], ["Ba", 0.353, 0.6743, 0.4336], ["Ba", 0.2722, 0.9365, 0.7833], ["Al", 0.1142, 0.5719, 0.4891], ["O", 0.4085, 0.1365, 0.3662], ["Ba", 0.385, 0.356, 0.5108], ["O", 0.1442, 0.7453, 0.4743], ["O", 0.7181, 0.6803, 0.7586], ["Ba", 0.1033, 0.9798, 0.5118], ["O", 0.6369, 0.0855, 0.9795], ["O", 0.8492, 0.9461, 0.3667], ["O", 0.6273, 0.2188, 0.3883], ["O", 0.8117, 0.6191, 0.9524], ["O", 0.5522, 0.5548, 0.5312], ["Ba", 0.3125, 0.2985, 0.8216], ["Ba", 0.9976, 0.6449, 0.8097], ["Ba", 0.3391, 0.1151, 0.9062], ["O", 0.5876, 0.9082, 0.566], ["Ba", 0.0553, 0.2425, 0.6719], ["Ba", 0.3038, 0.5681, 0.9147], ["Ba", 0.4287, 0.102, 0.5993], ["O", 0.2796, 0.3452, 0.888], ["O", 0.1292, 0.6863, 0.9534], ["O", 0.5136, 0.403, 0.7862], ["O", 0.9457, 0.164, 0.4792], ["O", 0.2665, 0.9693, 0.5623], ["O", 0.9316, 0.2821, 0.6163], ["Al", 0.6047, 0.4909, 0.5728], ["O", 0.6522, 0.669, 0.6866], ["O", 0.5499, 0.8525, 0.3654], ["Ba", 0.3839, 0.6045, 0.6662], ["O", 0.8556, 0.4111, 0.9812], ["Ba", 0.6896, 0.4141, 0.427], ["O", 0.2849, 0.129, 0.4827], ["O", 0.2368, 0.4794, 0.4619]]}, "definitions": "The barrier for holes is the channel's valence edge less the insulator's, and that for electrons is the insulator's conduction edge less the channel's. By our own rule, the glass's valence edge passes over one filled level for every 20 anions, which in oxides usually puts it 0.2 to 0.7 eV under the highest, and with nitrogen can put it further. Its conduction edge passes over up to as many empty levels that are spread over fewer than ten atoms.", "run_times": ["r²SCAN and HSE06 on the channel's crystal in our DFT code (8 atoms): 9 s on 16 vCPUs (AMD EPYC).", "melt, quench and vibrations of the glass with PET-MAD, 6 runs (90 atoms): 2,175 to 2,946 s each on 4 vCPUs (AMD EPYC).", "r²SCAN relaxation of the glass in our DFT code, 6 runs (90 atoms): 245 to 1,020 s each on 16 vCPUs (AMD EPYC, Intel Xeon).", "levels of the glass in our DFT code, once with HSE06 and twice with dielectric-dependent PBE0, 6 runs (90 atoms): 290 to 783 s each on 16 vCPUs (AMD EPYC, Intel Xeon).", "melt and quench of the insulator on the channel with PET-MAD, 10 runs (224 atoms): 1,089 to 1,549 s each on 16 vCPUs (AMD EPYC).", "r²SCAN relaxation of the stack in our DFT code, 10 runs (224 atoms): 145 to 500 s each on 16 vCPUs (AMD EPYC, Intel Xeon)."]}